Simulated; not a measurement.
{"formula": "Sb2S3", "space_group": "Pnma", "property": "sound speeds, the Debye temperature, and rough estimates of the thermal conductivity", "method": {"name": "Christoffel's equation for sound, starting from the crystal as relaxed in r²SCAN", "program": "dft", "run_in": "r²SCAN", "by_quantity": ["Debye temperature, longitudinal speed of sound, transverse speed of sound: r²SCAN, from the elastic constants"], "in_general": "The elastic constants, from strained cells in the ground state's own method, give the speeds and the Debye temperature. Cahill's model gives the conductivity of a glass, and Slack's formula a rough one for the crystal, with no scattering calculated and the anharmonicity guessed from Poisson's ratio. In our test on 51 measured crystals, with r²SCAN's elastic constants, Slack's was typically off by a factor of 2.6, either way. The ground state's own program gives the stresses. Our own scripts fit the elastic constants to them, and apply the published formulas."}, "caution": "Some of these results are doubtful; see the notes after them.", "values": {"longitudinal_sound_speed_of_a_polycrystal_in_km/s": 2.96, "shear_sound_speed_of_a_polycrystal_in_km/s": 1.73, "Debye_mean_of_the_sound_speeds_in_km/s": 1.79, "highest_sound_speed_in_any_direction_in_km/s": 4.6, "lowest_sound_speed_in_any_direction_in_km/s": 1.2, "acoustic_impedance_of_a_polycrystal_in_MRayl": 12.9, "Debye_temperature_from_the_elastic_constants_in_K": 180, "least_lattice_thermal_conductivity_at_300_K_by_Cahill's_model_in_W/(m_K)": 0.4, "lattice_thermal_conductivity_at_300_K_by_Slack's_formula_in_W/(m_K)": 0.8}, "structure": {"cell": {"a": 11.858, "b": 3.845, "c": 11.404}, "sites": [["Sb", "4c", 0.0348, 0.25, 0.1734], ["Sb", "4c", 0.358, 0.25, 0.966], ["S", "4c", 0.0478, 0.25, 0.6202], ["S", "4c", 0.1994, 0.25, 0.3121], ["S", "4c", 0.3756, 0.25, 0.5619]], "relaxed_in": "r²SCAN", "starting_structure": "a measured one from the Crystallography Open Database"}, "notes_on_the_results": {"notes": ["Sound, from the elastic constants by the DFT code's r²SCAN: in a polycrystal 2.96 km/s lengthwise and 1.73 in shear, from a bulk modulus of 20.8 GPa, a shear modulus of 13.0 GPa and a density of 4.34 g/cm³. Its acoustic impedance is 12.9 MRayl.", "The three waves' speeds in km/s are 2.17, 1.52 and 1.20 along a; 4.60, 2.46 and 1.20 along b; 2.73, 2.46 and 1.52 along c. Over all directions they range from 1.20 to 4.60.", "Debye temperature: 180 K, from a mean speed of 1.79 km/s, which is over the single crystal's directions and weights the slowest waves most.", "Cahill's model gives 0.40 W/(m K) at 300 K for the conductivity that its lattice would have as a glass, which is roughly the least that it could have.", "Slack's formula gives 0.8 W/(m K) at 300 K, for 20 atoms in the primitive cell and a Grüneisen parameter of 1.46, which is only guessed from Poisson's ratio, 0.24. No scattering of phonons was calculated.", "Its strongest bonds join up in one direction at most, so the forces between its chains, molecules, ions or lone atoms set most of its speeds. Vibrations, which are left out, would soften those forces. r²SCAN has no long-range dispersion forces, so any speed that rests on contacts between neutral layers, chains or molecules is unsure."], "on_the_method": {"caveats": ["Its strongest bonds join up in one direction at most, so the forces between its chains, molecules, ions or lone atoms set most of its speeds. Vibrations, which are left out, would soften those forces. r²SCAN has no long-range dispersion forces, so any speed that rests on contacts between neutral layers, chains or molecules is unsure."]}}, "run_times": {"this_calculation": ["r²SCAN relaxation in a fixed cell for the elastic constants, 7 runs (20 atoms, 40 k-points): from 24 s (3 steps) to 2.1 min (7 steps) on 16 vCPUs (Intel Xeon), summing to 8.3 min."]}}